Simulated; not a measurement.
{"formula": "PdGe3Te4", "space_group": "Imm2", "property": "relaxed structure and formation energy", "method": {"name": "r²SCAN+rVV10", "program": "our DFT code"}, "notes": ["A learned potential took the relaxation's first steps, and DFT finished it. No distortion of lower symmetry was looked for, except any that an order of spins or orbitals brings, so the crystal may be unstable against one.", "The values with spin–orbit coupling rest on a further run, with no atom moved. All the others leave it out.", "The hull is built from a list of measured and predicted phases of these elements, in the same method. Most of those were relaxed by a learned potential and then loosely by DFT, which in a few left the potential's cell as it was.", "In our tests the cohesive energies of 22 transition metals missed by 0.4 eV per atom on average, and a compound carries its elements' errors in proportion.", "The states at the Fermi level are averaged over about 0.1 eV.", "A label such as Ge1 counts that element's sites, in the structure's order.", "The formation energy is relative to fcc Pd (ferromagnetic in r²SCAN+rVV10, unlike the real metal; the moments lower that metal by about 10 meV per Pd atom), diamond Ge and trigonal Te.", "Our list of phases has no other structure of this formula, so none was compared."], "values": {"formation_energy_eV_per_atom": -0.081, "energy_above_hull_meV_per_atom": 92, "cohesive_energy_eV_per_atom": 3.41, "band_gap_eV": 0.0, "states_at_fermi_level_per_eV_per_atom": 0.27, "unenhanced_sommerfeld_coefficient_mJ_per_K2_per_mol_of_atoms": 0.65, "density_g_per_cm3": 7.09, "volume_Å3_per_atom": 24.45, "magnetic_order": "none", "formation_energy_with_spin_orbit_eV_per_atom": -0.073, "band_gap_with_spin_orbit_eV": 0.0, "states_at_fermi_level_with_spin_orbit_per_eV_per_atom": 0.28, "dimensions_of_bonding": 3, "is_polar": true, "nearest_neighbours_Å": {"Pd–Te": 2.76, "Ge–Te": 2.77}, "neighbours": {"Pd": "6 Te at 2.76 to 2.95 Å [PdTe₆ octahedron]", "Ge1": "6 Te at 2.79 to 3.05 Å [GeTe₆ octahedron]", "Ge2": "6 Te at 2.77 to 3.08 Å [GeTe₆ octahedron, uneven bonds, angles 85 to 96°]", "Te1": "4 Ge (2 at 2.89 and 2 at 2.91 Å) and 2 Pd at 2.89 and 2.95 Å", "Te2": "4 Ge (1 at 2.79, 2 at 2.89 and 1 at 3.05 Å) and 2 Pd at 2.90 Å", "Te3": "1 Pd at 2.76 Å and 5 Ge at 2.77 to 3.08 Å"}, "lowest_mixture_of_other_formulas": [{"formula": "GeTe", "space_group": "R-3m", "share_of_atoms": 0.625, "formation_energy_eV_per_atom": -0.069, "structure_is_from": "Alexandria"}, {"formula": "PdTe2", "space_group": "P-3m1", "share_of_atoms": 0.188, "formation_energy_eV_per_atom": -0.349, "structure_is_from": "the Materials Project"}, {"formula": "PdGeTe", "space_group": "Pbca", "share_of_atoms": 0.188, "formation_energy_eV_per_atom": -0.345, "structure_is_by_analogy": true}], "energy_above_that_mixture_meV_per_atom": 92}, "structure": {"cell": {"a": 5.809, "b": 11.529, "c": 5.841}, "sites": [["Pd", "2a", 0, 0, 0], ["Ge", "2b", 0, 0.5, 0.0154], ["Ge", "4d", 0, 0.2499, 0.5208], ["Te", "2a", 0, 0, 0.495], ["Te", "2b", 0, 0.5, 0.4931], ["Te", "4d", 0, 0.2394, 0.9942]], "relaxed_in": "r²SCAN+rVV10", "before_relaxation": {"source": "a calculated one from the Alexandria database", "space_group": "Imm2", "cell": {"a": 5.863, "b": 11.719, "c": 5.92}, "sites": [["Pd", "2a", 0, 0, 0], ["Ge", "2b", 0, 0.5, 0.0187], ["Ge", "4d", 0, 0.2499, 0.5257], ["Te", "2a", 0, 0, 0.4923], ["Te", "2b", 0, 0.5, 0.494], ["Te", "4d", 0, 0.2364, 0.9955]]}}, "repeats": [{"of": "relaxation and ground state", "report": ["VASP relaxed PdGe₃Te₄ again in r²SCAN+rVV10, from our DFT code's structure but with its own starting spins, with VASP's own PAW files and energies of the elements. Our DFT code's values are in brackets.", "It has space group Imm2, with a = 5.803 Å (5.809 Å), b = 11.570 Å (11.529 Å), c = 5.832 Å (5.841 Å), and no atom shifted by more than 0.009 Å within the cell.", "Formation energy: −0.078 eV per atom (−0.081).", "Volume: 24.47 Å³ per atom (24.45).", "Gap: 0.00 eV (0.00)."], "run_times": {"this_calculation": ["The learned potential PET-OMat, finite-difference Hessian to precondition DFT's relaxation, 3 runs (8 atoms): 8 to 10 s each on 4 vCPUs (AMD EPYC), summing to 28 s."]}}], "notes_on_the_results": {"notes": ["Through its 6 Te, Pd shares edges with 12 Ge, and corners with 4 Pd (Pd–Te–Pd 178 to 180°) and 2 Ge. Through its 6 Te, Ge1 shares edges with 4 Pd and 8 Ge, and corners with 2 Pd and 4 Ge (Ge–Te–Ge 175 to 180°). Through its 6 Te, Ge2 shares edges with 4 Pd and 8 Ge, and corners with 6 Ge (Ge–Te–Ge 172 to 175°).", "No lower state came from starting with parallel or opposed spins.", "Its electrons could fill whole bands, but these overlap the next by at least 1.77 eV."], "on_the_method": {"known_error": "On compounds with a large volume per atom in our tests, it missed measured formation enthalpies by 0.06 eV per atom and volumes by 1.7% on average. Its competing phases and elements may have used any of our builds. Put on one zero, their energies agreed within 0.13 meV per atom in nine of ten, but about one magnetic run in fifty ended in another state."}}, "run_times": {"relaxation_and_ground_state": ["The learned potential PET-MAD, first guess at the structure, which DFT may not use (8 atoms): 10 s on 4 vCPUs (AMD EPYC).", "Our DFT code, r²SCAN+rVV10 single point, 7 runs (8 atoms): from 14 s (180 k-points, light settings) to 32 s (180 k-points, spin-polarised, light settings) on 4 vCPUs (Intel Xeon), summing to 2.6 min.", "Our DFT code, r²SCAN+rVV10 single point, 4 runs (16 atoms, spin-polarised, light settings): from 13 s (90 k-points) to 32 s (108 k-points) on 16 vCPUs, summing to 87 s.", "Our DFT code, r²SCAN+rVV10 relaxation, 2 runs (8 atoms, 7 steps): 16 s (200 k-points) and 53 s (432 k-points) on 16 vCPUs (Intel Xeon).", "Our DFT code, r²SCAN+rVV10 single point with band energies (8 atoms, 245 k-points, bands at 171 k-points): 23 s on 16 vCPUs (Intel Xeon).", "Our DFT code, r²SCAN+rVV10 single point with density of states (8 atoms, 5×5×5 k-mesh, 10×10×10 k-mesh for the density of states): 15 s on 16 vCPUs (Intel Xeon).", "Our DFT code, r²SCAN+rVV10+SOC single point with density of states (8 atoms, 5×5×5 k-mesh, 10×10×10 k-mesh for the density of states): 46 s on 16 vCPUs (Intel Xeon).", "Together these used 75 vCPU-minutes."]}}